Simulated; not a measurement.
{"formula": "AgGaS2", "space_group": "I-42d", "property": "point defect", "of": {"defect": "S on Ga's site"}, "method": {"name": "r²SCAN supercell at one k-point, searched from several starting structures in PBEsol, corrected for its size, and set against HSE06's band edges, with the energies of the states that are stable or nearly so from a larger supercell of 96 atoms", "program": "VASP 6.6.1, with our DFT code for the band edges and the permittivity, and pydefect 0.10.1 for the correction", "known_error": "This sort of defect wasn't checked systematically, but donors' levels deeper than 0.1 eV were 0.4 eV from measured ones on average, and anion vacancies' 0.6 eV; formation energies were 0.5 eV off for Schottky and Frenkel pairs, nearly all in halides, and a like calculation of neutral oxygen vacancies was 0.8 eV off; those tests had no larger supercell."}, "notes": ["Charges from +3 to −1 were calculated, in a supercell of 48 atoms whose images lie 10.5 Å apart. There, at one mean-value k-point, away from Γ, VASP relaxed 28 defect structures with PBEsol, and then, with r²SCAN, the best at each charge that the defect held. A relaxation stops, often at its first step in the second functional, once it is predicted to gain under 4 meV more in the first or 8 meV in the second, and that gain is counted. One that runs out of steps may have up to 50 meV left. The size correction (after Kumagai and Oba) uses a static permittivity of 9.0 to 9.1 by axis.", "The remaining notes are on the crystal's structure and ground state.", "r²SCAN puts Cu's and Ag's filled d levels too high, so such a compound's gap is typically 0.6 to 1.1 eV too narrow, and can close."], "caution": "Some of these results are doubtful; see the notes after them.", "structure": {"cell": {"a": 5.756, "c": 10.392}, "sites": [["Ag", "4a", 0, 0, 0], ["Ga", "4b", 0, 0, 0.5], ["S", "8d", 0.2893, 0.25, 0.125]], "relaxed_in": "r²SCAN", "starting_structure": "a calculated one from the Materials Project"}, "values": {"host_band_gap_eV": 2.25, "stable_charges": [1, 0, -1], "transition_levels": [{"charges": "+1/0", "above_valence_band_eV": 0.57, "below_conduction_band_eV": 1.68}, {"charges": "0/-1", "above_valence_band_eV": 1.11, "below_conduction_band_eV": 1.13}], "formation_energy_with_fermi_level_at_valence_band_top_eV": {"+2": 2.14, "+1": 1.76, "0": 2.33, "-1": 3.45}, "formation_energy_with_fermi_level_in_mid_gap_eV": 2.32, "growth_for_these_energies": {"favours_the_defect": "most", "chemical_potentials_from_elements_at_0_K_eV": {"S": 0.0, "Ga": -2.29}, "in_equilibrium_with": ["elemental S", "solid AgS₂ (structure by analogy)"]}, "opposite_growth": {"chemical_potentials_from_elements_at_0_K_eV": {"S": -0.98, "Ga": -0.57}, "in_equilibrium_with": ["elemental Ag", "solid GaS from the Materials Project"], "adds_to_formation_energy_eV": 2.7}, "unpaired_electrons": {"+1": 0, "0": 1, "-1": 0}, "capture_of_a_carrier": {"charge_before": 0, "captures": "electron", "zero_phonon_line_eV": 1.13, "relaxation_energy_eV": 0.23, "mean_phonon_energy_meV": 29, "huang_rhys_factor": null, "classical_barrier_to_nonradiative_capture_eV": 0.91, "emission_peak_if_radiative_eV": 0.91, "emission_width_at_300_K_eV": 0.27}}, "ground_state": {"method": "r²SCAN", "program": "our DFT code", "energy_above_hull_meV_per_atom": 0, "magnetic_order": "none"}, "notes_on_the_results": {"notes": ["Aligned by the mean electrostatic potential, HSE06's valence-band top lies 0.49 eV below r²SCAN's, and its conduction-band bottom 0.22 eV above r²SCAN's, whose gap is 1.54 eV with the supercell's settings. Unless it is said below, a deep level stays put while those edges move, so its depth changes by that edge's shift.", "With r²SCAN, VASP also relaxed the states that are stable or nearly so in a larger supercell, of 96 atoms whose images lie 13.2 Å apart, and corrected them likewise. That changed their energies by +0.03 eV at +1, +0.08 eV at 0, +0.09 eV at 0 with the hole trapped and +0.13 eV at −1. The results include those changes, while the structures, the relaxation that follows a capture and any other state's energy are the first cell's. Counting from the valence-band top, the first cell alone gave (+1/0) at 0.52 eV; (0/−1) at 1.07 eV. A still larger cell might move the formation energy by up to as much again, either way.", "At a charge of +1, it has 2 S at 2.12 Å, where Ga had 4 S at 2.29 Å (of which 2 S are now 2.62 to 2.67 Å away). At a charge of 0, with one unpaired electron and 50% of the atoms' spin on two S, it has 2 S at 2.10 to 2.19 Å, where Ga had 4 S at 2.29 Å (of which 2 S are now 2.62 to 3.15 Å away), and lies 1.1 Å off the site. At a charge of −1, it has 2 S at 2.10 to 2.27 Å, where Ga had 4 S at 2.29 Å (of which 2 S are now 2.62 to 3.18 Å away), and lies 1.0 Å off the site.", "At a charge of 0 the defect can capture an electron from the conduction-band bottom, which frees 1.13 eV. The atoms then move, by 4.7 amu^½ Å in mass-weighted distance, and give 0.23 eV to phonons, so the emission peaks at 0.91 eV. Of that relaxation, 0.09 eV is the correction for the cell's size, mostly for the ions' polarisation beyond it. The motion and its forces are only those within the cell. By the forces that set off that motion, the phonons' mean energy is 29 meV, and so the Huang–Rhys factor is 7.9. That makes the band 0.19 eV wide at half its height in the cold, and 0.27 eV at 300 K. The two states' parabolas cross 0.91 eV up, which is the classical barrier to capture without light. Any error in HSE06's gap passes into these energies. Stiff modes rule the phonons' mean energy, and far softer ones the atoms' motion, so that Huang–Rhys factor can't be trusted. In our tests in GaN, this method's emission peaks were 0.15 to 0.9 eV too low.", "At a charge of +2, where it isn't stable, the last carriers may be the band's own, which only so small a cell holds near the defect. Only the nearest neighbours are listed, so longer bonds may be left out.", "The remaining notes are on the crystal's structure and ground state.", "The crystal's relaxation began in space group Cc with 8 atoms in the primitive cell, and ended within 0.03 Å of the higher symmetry of space group I-42d."]}, "run_times": {"this_property": ["Our DFT code, r²SCAN single point, 2 runs (8 atoms): 5 s (60 k-points) and 11 s (245 k-points) on 4 vCPUs (AMD EPYC).", "Our DFT code, HSE06 single point with band energies (8 atoms, 60 k-points, bands at 5 k-points): 75 s on 16 vCPUs (AMD EPYC).", "Our DFT code, r²SCAN single point with band energies (8 atoms, 5×5×5 k-mesh, bands at 4 k-points): 12 s on 4 vCPUs (AMD EPYC).", "Our DFT code, r²SCAN DFPT Γ-point phonons, permittivity and Born charges with their ground state (8 atoms, 100 k-points, further k-points of its own for the field's response): 51 s on 16 vCPUs (AMD EPYC).", "pydefect, finite-size charge corrections, 37 runs: 2 to 5 s each on 4 vCPUs, summing to 99 s.", "Its runs, timed or not, include those on the perfect crystal, and any on an element, but not those behind its hull of competing phases."]}}